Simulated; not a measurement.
{"formula": "Sc2RhAl", "space_group": "P4/mmm", "property": "electric field gradients and quadrupole couplings", "method": {"name": "r²SCAN", "program": "dft", "known_error": "In our tests on 74 crystals, 83 quadrupole couplings of various elements lay typically 10% from the measured ones, and within 25% four times in five, though small ones can be far off."}, "notes": ["The gradients are for atoms at rest. Vzz is the tensor's principal value of largest size. A coupling is the size of eQVzz/h, for the isotope's tabulated quadrupole moment Q (Stone, IAEA, INDC(NDS)-0833, 2021)."], "caution": "Some of these results are doubtful; see the notes after them.", "values": {"sites": {"Sc": {"Vzz_1e21_V_per_m2": 0.37, "asymmetry": 0.0, "isotope": "45Sc", "quadrupole_coupling_size_MHz": 1.97, "highest_NQR_line_MHz": 0.421}, "Rh": {"Vzz_1e21_V_per_m2": -3.29, "asymmetry": 0.0}, "Al": {"Vzz_1e21_V_per_m2": 0.1, "asymmetry": 0.0, "Vzz_axis": "along c", "isotope": "27Al", "quadrupole_coupling_size_MHz": 0.337, "highest_NQR_line_MHz": 0.101}}}, "structure": {"cell": {"a": 3.299, "c": 6.598}, "sites": [["Sc", "2g", 0, 0, 0.2334], ["Rh", "1c", 0.5, 0.5, 0], ["Al", "1d", 0.5, 0.5, 0.5]], "relaxed_in": "r²SCAN", "starting_structure": "a calculated one from the Alexandria database"}, "ground_state": {"method": "r²SCAN", "program": "dft", "energy_above_hull_meV_per_atom": 30, "magnetic_order": "none"}, "notes_on_the_results": {"notes": ["At Al, a coarser mesh of k-points changes the gradient by 6%.", "By Löwdin's projections, Al's p orbital along the axis of Vzz holds 0.93 electrons, and the two across it 0.85 each on average. These counts move charge from anions to cations, so they compare only between sites with like neighbours, and to about 0.03 electron. In our tests an imbalance of under 0.2 electron followed the gradient poorly.", "At Sc and Rh, a coarser mesh of k-points may change the gradient by up to a quarter, or by 0.04 × 10²¹ V/m² where it is small."]}, "run_times": {"this_property": ["r²SCAN single point with electric field gradients (4 atoms, 13,824 k-points): 10 s on 16 vCPUs (AMD EPYC).", "r²SCAN single point with electric field gradients (4 atoms, 5,408 k-points): 19 s on 4 vCPUs (AMD EPYC).", "r²SCAN single point (4 atoms, 2,744 k-points): 13 s on 4 vCPUs (AMD EPYC).", "Together these used 4.8 vCPU-minutes."]}}